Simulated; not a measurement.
{"formula": "Rb2S2O3·H2O", "space_group": "C2/m", "property": "electric field gradients and quadrupole couplings", "method": {"name": "r²SCAN", "program": "dft", "known_error": "In our tests on 74 crystals, 83 quadrupole couplings of various elements lay typically 10% from the measured ones, and within 25% four times in five, though small ones can be far off."}, "notes": ["The gradients are for atoms at rest. Vzz is the tensor's principal value of largest size. A coupling is the size of eQVzz/h, for the isotope's tabulated quadrupole moment Q (Stone, IAEA, INDC(NDS)-0833, 2021). A site's number counts its element's sites in the structure's order.", "Our tests had no ²H. Where water or a CH₃, NH₃ or NH₄ group turns, a measured coupling is an average, and can be far smaller.", "The remaining notes are on the crystal's structure and ground state.", "The gap in r²SCAN is typically 20 to 30% too narrow, by our tests."], "caution": "Some of these results are doubtful; see the notes after them.", "structure": {"cell": {"a": 10.313, "b": 5.938, "c": 11.871, "beta": 114.82}, "sites": [["Rb", "4i", 0.1316, 0, 0.4281], ["Rb", "4i", 0.3277, 0, 0.8301], ["H", "4i", -0.0526, 0, 0.0878], ["H", "4i", 0.1136, 0, 0.1342], ["S", "4i", 0.3193, 0, 0.1246], ["S", "4i", 0.4113, 0, 0.3149], ["O", "4i", 0.0358, 0, 0.1617], ["O", "4i", 0.4324, 0, 0.6432], ["O", "8j", 0.1369, 0.2953, 0.6432]], "relaxed_in": "r²SCAN", "starting_structure": "a calculated one from the Materials Project"}, "values": {"sites": {"Rb1": {"Vzz_1e21_V_per_m2": -0.8, "asymmetry": 0.52, "Vzz_axis": "towards a neighbouring O", "isotope": "87Rb", "quadrupole_coupling_size_MHz": 2.58, "highest_NQR_line_MHz": 1.35}, "Rb2": {"Vzz_1e21_V_per_m2": 1.58, "asymmetry": 0.22, "Vzz_axis": "at 81° to its shortest bond (to O)", "isotope": "87Rb", "quadrupole_coupling_size_MHz": 5.11, "highest_NQR_line_MHz": 2.57}, "H1": {"Vzz_1e21_V_per_m2": 4.36, "asymmetry": 0.12, "isotope": "2H", "quadrupole_coupling_size_MHz": 0.301, "highest_NQR_line_MHz": 0.235}, "H2": {"Vzz_1e21_V_per_m2": 3.33, "asymmetry": 0.14, "isotope": "2H", "quadrupole_coupling_size_MHz": 0.23, "highest_NQR_line_MHz": 0.18}, "S1": {"Vzz_1e21_V_per_m2": 25.2, "asymmetry": 0.15, "isotope": "33S", "quadrupole_coupling_size_MHz": 42.3, "highest_NQR_line_MHz": 21.2}, "S2": {"Vzz_1e21_V_per_m2": -0.073, "asymmetry": 0.18, "isotope": "33S", "quadrupole_coupling_size_MHz": 0.123, "highest_NQR_line_MHz": 0.062}, "O1": {"Vzz_1e21_V_per_m2": -15.1, "asymmetry": 0.83, "isotope": "17O", "quadrupole_coupling_size_MHz": 9.36, "highest_NQR_line_MHz": 2.54}, "O2": {"Vzz_1e21_V_per_m2": 13.1, "asymmetry": 0.05, "isotope": "17O", "quadrupole_coupling_size_MHz": 8.13, "highest_NQR_line_MHz": 2.44}, "O3": {"Vzz_1e21_V_per_m2": 13.2, "asymmetry": 0.03, "isotope": "17O", "quadrupole_coupling_size_MHz": 8.15, "highest_NQR_line_MHz": 2.44}}}, "ground_state": {"method": "r²SCAN", "program": "dft", "energy_above_hull_meV_per_atom": 44, "magnetic_order": "none"}, "notes_on_the_results": {"notes": ["Where the asymmetry is near 1, Vzz's sign and axis say little.", "The remaining notes are on the crystal's structure and ground state.", "The crystal's relaxation moved far from the starting structure."]}, "run_times": {"this_property": ["r²SCAN single point with electric field gradients (20 atoms, 120 k-points): 7 s on 16 vCPUs (AMD EPYC)."]}}